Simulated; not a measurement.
{"formula": "Ba2Mg", "space_group": "I4/mmm", "property": "Bader charges", "method": {"name": "r²SCAN, with Bader's analysis of the density", "program": "our DFT code", "known_error": "In our tests on over 100 crystals, our DFT code's and VASP's mean charges of an element differed by 0.01 e in the median, and by about 0.3 e at most, in perchlorates, where our DFT code's match a calculation with all the electrons."}, "notes": ["A Bader charge is not an oxidation state: in a salt it's usually smaller, and in an alloy it also counts how the atoms share the space.", "Our own script averages the atoms' charges, and gives any maximum of the density on a bond between two like atoms of a non-metal or metalloid to those atoms.", "Electrons between the atoms, as in an electride, count as an atom's unless the density has a maximum there."], "caution": "The crystal's structure or ground state is in some doubt; see the notes after the results.", "values": {"mean_charges_e": {"Ba": 0.68, "Mg": -1.36}, "mean_basin_volumes_Å3": {"Ba": 47.1, "Mg": 57.8}}, "structure": {"cell": {"a": 4.412, "c": 15.615}, "sites": [["Ba", "4e", 0, 0, 0.365], ["Mg", "2a", 0, 0, 0]], "relaxed_in": "r²SCAN", "starting_structure": "a calculated one from the Alexandria database"}, "ground_state": {"method": "r²SCAN", "program": "our DFT code", "energy_above_hull_meV_per_atom": 7, "magnetic_order": "none"}, "notes_on_the_results": {"notes": ["The remaining notes are on the crystal's structure and ground state.", "No moments are counted, by the atomic spheres and the net moment, but the run that gives the ground state's energy is spin-polarised, which the real crystal may not be. Its spin density's absolute value adds up to 0.09 μB per atom. Other results here may be for a state without spin."]}, "run_times": {"this_property": ["Our DFT code, r²SCAN single point with Bader charges, 2 runs (3 atoms, 1,728 k-points, spin-polarised): 2.1 to 2.2 min each on 4 vCPUs (AMD EPYC)."]}}